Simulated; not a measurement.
{"formula": "Mg3Mn5O4(BO3)4", "space_group": "P1", "property": "magnetic ordering temperature, exchange couplings and magnons", "method": {"name": "r²SCAN+U (U = 1.7 eV on Mn) fit to collinear orders' energies, with a classical Monte Carlo", "program": "The DFT code and UppASD 6.0.2", "known_error": "On oxides and fluorides with a U it was mostly too low, and came within a quarter of the measured ordering temperature for 7 of 9 in our first test but only 1 of 11 in a second, where it gave 0.1 to 2 times the measured one, and it was far too high for a ferromagnetic iodide."}, "notes": ["These values belong to the calculated collinear order, which may well not be the real one, and another order would have others.", "The couplings are from the energies of collinear orders, with the relaxed crystal held. 22 runs were made, in cells of up to 56 atoms. The k-meshes have 24 to 40 points.", "The Curie–Weiss temperature is much rougher than an ordering temperature, and can have the wrong sign where couplings compete.", "A coupling's neighbours are the number of such pairs that an atom of its first site has, on average.", "The model lacks the coupling between spins two steps apart along a row of neighbours that repeats every 3.19 Å. Where other fits of ours had such a coupling, it made 23 of 149 otherwise stable orders unstable, so a spiral isn't ruled out for the crystal.", "With a U the couplings and magnons may still be too strong. Classical spins order too low, which can hide that in the temperature.", "An element's sites are numbered as they come in the structure.", "The remaining notes are on the crystal's structure and ground state.", "In our tests on oxides, the gap in r²SCAN with a U missed measured ones by 0.5 eV on average, and was about as often too wide as too narrow.", "r²SCAN+U can choose the wrong magnetic order, or give one to a crystal that really has none."], "caution": "Some of these results are doubtful; see the notes after them.", "structure": {"cell": {"a": 3.191, "b": 9.284, "c": 9.379, "alpha": 90.12, "beta": 85.72, "gamma": 89.83}, "sites": [["Mg", "1a", 0, 0, 0], ["Mg", "1a", 0.003, 0.1344, 0.5006], ["Mg", "1a", 0.5131, 0.5002, 0.2928], ["Mn", "1a", 0.0148, 0.3774, 0.0182], ["Mn", "1a", 0.0182, 0.7555, 0.5119], ["Mn", "1a", 0.5027, 0.8811, 0.2784], ["Mn", "1a", 0.4998, 0.2534, 0.7788], ["Mn", "1a", 0.507, 0.6325, 0.793], ["B", "1a", 0.5308, 0.1844, 0.2352], ["B", "1a", 0.5324, 0.9506, 0.7329], ["B", "1a", 0.9848, 0.6856, 0.0639], ["B", "1a", 0.9871, 0.4473, 0.5554], ["O", "1a", 0.0171, 0.5563, 0.1376], ["O", "1a", 0.0217, 0.5776, 0.6289], ["O", "1a", 0.031, 0.2047, 0.9127], ["O", "1a", 0.0377, 0.9306, 0.4104], ["O", "1a", 0.4776, 0.4275, 0.8853], ["O", "1a", 0.4838, 0.7053, 0.3803], ["O", "1a", 0.4982, 0.0567, 0.1572], ["O", "1a", 0.4986, 0.0784, 0.6565], ["O", "1a", 0.5235, 0.9522, 0.8763], ["O", "1a", 0.5263, 0.1809, 0.378], ["O", "1a", 0.5624, 0.3149, 0.1614], ["O", "1a", 0.5699, 0.8218, 0.6563], ["O", "1a", 0.9577, 0.8165, 0.1366], ["O", "1a", 0.9561, 0.3194, 0.6327], ["O", "1a", 0.9903, 0.4484, 0.4124], ["O", "1a", 0.9847, 0.6861, 0.9209]], "relaxed_in": "r²SCAN+U (U = 1.7 eV on Mn)", "starting_structure": "a calculated one from the Materials Project"}, "values": {"curie_temperature_K": null, "mean_field_temperature_K": 165, "curie_weiss_temperature_K": -37, "model_keeps_the_order": true, "magnon_bandwidth_meV": 34, "mean_spins_with_what_they_induce_μB": {"Mn1": 4.0, "Mn2": 4.0, "Mn3": 4.0, "Mn4": 4.0, "Mn5": 5.0}, "chief_couplings": [{"pair": "Mn2–Mn3", "distance_Å": 2.84, "neighbours": 1, "spins": "opposed", "J_meV": -29.7}, {"pair": "Mn2–Mn3", "distance_Å": 3.07, "neighbours": 1, "spins": "opposed", "J_meV": -6.0}, {"pair": "Mn1–Mn4", "distance_Å": 2.87, "neighbours": 1, "spins": "opposed", "J_meV": -27.5}, {"pair": "Mn1–Mn4", "distance_Å": 3.1, "neighbours": 1, "spins": "opposed", "J_meV": -5.4}, {"pair": "Mn5–Mn5", "distance_Å": 3.19, "neighbours": 2, "spins": "parallel", "J_meV": -4.6}, {"pair": "Mn2–Mn5", "distance_Å": 3.21, "neighbours": 1, "spins": "parallel", "J_meV": 6.1}, {"pair": "Mn2–Mn5", "distance_Å": 3.36, "neighbours": 1, "spins": "parallel", "J_meV": 2.4}, {"pair": "Mn1–Mn5", "distance_Å": 3.48, "neighbours": 1, "spins": "opposed", "J_meV": 8.2}, {"pair": "Mn1–Mn5", "distance_Å": 3.63, "neighbours": 1, "spins": "opposed", "J_meV": -6.5}, {"pair": "Mn4–Mn5", "distance_Å": 3.52, "neighbours": 1, "spins": "parallel", "J_meV": 29.3}]}, "ground_state": {"method": "r²SCAN+U", "program": "dft", "energy_above_hull_meV_per_atom": 0, "magnetic_order": "ferrimagnetic", "kind_of_order_is_decided_in_this_method": false}, "notes_on_the_results": {"notes": ["They are fitted to E = −Σ J e·e over pairs of unit vectors, so a positive J favours parallel spins. There are 16 couplings, out to 5.4 Å, which take in those of longer bonds. Of the couplings, 6 are too small to tell from none, and taken as none. The fit has no separate term for 5 bonds within that reach. The fit misses the energies by 0.47 meV per spin, where those energies span 42 meV per spin. So large a misfit could hide weak couplings that matter, so the results are rough.", "All of one atom's couplings add up to: Mn1 +31.2, Mn2 +44.3, Mn3 +35.7, Mn4 +62.2, Mn5 +26.9 meV. In such a sum each counts as positive where it favours this order. In the model, parallel spins lie 27 meV per spin above this order, with the structure held.", "In the model this order is stable against every small turn, so no spiral, canting or other order lies lower.", "In a classical Monte Carlo (UppASD) it orders at 6.5 K, against 165 K in mean field. Its couplings of over a twentieth of the strongest join the spins only into chains. The Monte Carlo's figure then rests on what little holds the order together, and on the shape of the sample that was simulated, so it isn't given as a value. Whether and where the real crystal orders would also depend on quantum fluctuations and on the anisotropy, which is left out. In a ferrimagnet the Curie–Weiss temperature describes only the susceptibility far above the transition, and says little about the transition itself.", "The magnons are from linear spin-wave theory without anisotropy, and some spins twist almost freely, at least in one direction, so no stiffness is given for the long waves.", "With the same couplings, quantum spins that all had one S would have mean-field and Curie–Weiss temperatures (S + 1)/S times as large as these classical ones. But the model's moments differ in size, and if the real spins do too, no such factor holds.", "The remaining notes are on the crystal's structure and ground state.", "The magnetic order is undecided, since the lowest states are too close to rank with confidence."]}, "run_times": {"this_property": ["r²SCAN+U single point, 22 runs (spin-polarised): from 18 s (28 atoms, 40 k-points) to 61 s (56 atoms, 24 k-points) on 16 vCPUs (AMD EPYC), summing to 14 min.", "UppASD, classical Heisenberg Monte Carlo temperature scan with the model's ground state and spin waves (5 spins and 10 couplings per cell, supercells of some thousands of spins): 25 s on 16 vCPUs (AMD EPYC).", "Together these used 3.7 vCPU-hours."]}}